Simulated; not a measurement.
{"subject": "Diffusion of one Pt adatom at a close-packed step of W(110)", "series": ["Adatoms at a close-packed step of W(110), in which the adatom changes", "Pt adatoms at a close-packed step of metals' bcc (110) faces, in which the substrate's metal changes"], "substrate": "The cell has W₈₀ and one adatom, in 10.95 × 11.83 Å at 90°, and is 24.8 Å high. It was cut from the bcc crystal (a = 3.162 Å in r²SCAN+rVV10), with close-packed rows along x, and its lowest 40 atoms are held. The slab is the vicinal (5 4 1) face, whose straight steps have no kinks and lie only four or five rows apart. The clean slab was relaxed in each semilocal method, also from one random shake, which found nothing lower by over 0.02 eV. No other reconstruction was tried, whatever the real face does.", "method": {"r²SCAN+rVV10": "Plane-wave PAW in the DFT code, with a cutoff of 570 eV (the middle of a smooth one), 3 × 3 k-points centred on Γ, Gaussian smearing of 0.15 eV extrapolated to zero, and a dipole correction. Sites and saddles were run without spin, unless a test of each found a lower magnetic state. Each site and saddle is converged to 0.03 eV/Å on DFT's own forces, and each saddle's DFT curvature along its path is negative or nearly zero, unless a doubt says otherwise. Forces had an SCF tolerance of 1e-6 eV an atom, which is looser than the default. Each energy had the default, and the program's search for lower electronic states. In a magnetic slab that search keeps the order of the slab's moments.", "PBEsol": "Converged in the same way at its own lattice constant (-0.2%), with a cutoff of 420 eV. Its points began at r²SCAN+rVV10's, and it had no search of its own for other sites or paths.", "RPBE": "Converged in the same way at its own lattice constant (+1.1%), with a cutoff of 420 eV. r²SCAN+rVV10's points didn't give its barriers, so it had a search of its own, from those paths.", "search": "The learned potential PET-MAD-S v1.6.0 and then PET-OMAD-S v1.0.0, corrected to this case's 46 r²SCAN+rVV10 points, proposed the structures. From 26 unlike places it found 4 sites and traced 6 paths between sites, and 1 exchange with one surface atom, of which DFT followed the lowest if it came within about 0.6 eV of the hops. Every energy here is DFT's, but which sites a saddle joins, and the stability of each point in other directions, rest on that corrected potential. An exchange that DFT didn't follow can still end far below the adatom's lowest site.", "left_out": "The energies have no zero-point or thermal part, and no spin–orbit coupling. The cell is neutral, and the surface has no defects but those named."}, "known_errors": ["Against 5 measured barriers along steps, r²SCAN+rVV10's median error is 35% (0.27 eV), and against 10 measured Ehrlich–Schwoebel barriers it is 0.15 eV (120% of their mean size), with 0.68 eV the worst. PBEsol's are 39% and 136%, and RPBE's 30% and 98%. Always guessing the median measured value would err by 18% and 0.05 eV (44%), so both miss our marks. It was noticed afterwards that one measured descent probably counts from a trap at the step's brink. Counted so, r²SCAN+rVV10's median error falls to 0.10 eV (85%), which still misses. Real steps have kinks, at which descent can be easier. On flat faces, mostly of metals, r²SCAN+rVV10's barriers have a median error of 26% against 87 measurements, which misses our mark of 20%.", "Against 26 measured adsorption energies of metal atoms, nearly all on metals, r²SCAN+rVV10's median error is 26% (0.53 eV; always guessing the measured median gives 15%), and it binds too strongly in 21. That misses our mark of 10%.", "A harder search from other starts, begun on another potential, was made for 7 random cases of this sort (1 slower one had not ended, and may do worse). It changed none of 27 barriers by over 0.03 eV, and 1 more had a value in only one of the searches. Rearranged structures are only met by chance, and it met one over 0.1 eV below the usual search's lowest in none of those cases.", "In 4 random cases at steps, one more layer with a finer k-mesh and more vacuum changed barriers by a mean of 0.02 eV (4% of their mean size) and at most 0.05 eV, and adsorption energies by a mean of 0.01 eV (1% or less of their mean size) and at most 0.01 eV. It changed one case's Ehrlich–Schwoebel barriers by more, from +0.09 to -0.06 eV by a hop, and from -0.07 to -0.16 by exchange. Wider terraces weren't tried. "], "meanings": "An adsorption energy is from the clean slab and the free atom, and is negative where the atom binds. The terrace's hop runs along the step, between the first and second rows behind the edge's own. A barrier for descending counts from the lowest site at the brink, or from the terrace's if the brink has none. An Ehrlich–Schwoebel barrier is the descent's saddle less that of the terrace's hop. In an exchange the adatom takes the place of an atom of the edge, and pushes it out to the step's foot. Exchange on the terrace and along the foot isn't covered, though on some (100) faces it is the terrace's easier move.", "doubts": ["Some of these results are doubtful; see the notes after them."], "energies_eV": {"barrier for hopping on the terrace": {"r²SCAN+rVV10": 0.682, "PBEsol": 0.661, "RPBE": 0.577}, "barrier for hopping along the step's foot": {"r²SCAN+rVV10": 0.5, "PBEsol": 0.48, "RPBE": 0.395}, "barrier for descending by a hop": {"r²SCAN+rVV10": 0.636, "PBEsol": 0.678, "RPBE": 0.496}, "Ehrlich–Schwoebel barrier, by a hop": {"r²SCAN+rVV10": 0.097, "PBEsol": 0.144, "RPBE": 0.014}, "energy at the step's foot, from the terrace": {"r²SCAN+rVV10": -0.288, "PBEsol": -0.331, "RPBE": -0.129}, "adsorption energy at the step's foot": {"r²SCAN+rVV10": -7.18, "PBEsol": -7.443, "RPBE": -6.031}}, "agreement_between_methods": ["The barrier for hopping along the step's foot spans 0.105 eV among these 3 methods, or 23% of their mean size.", "The adsorption energy at the step's foot spans 1.412 eV among these 3 methods, or 21% of their mean size.", "They agree on the sign of each energy that more than one of them gives."], "rates_per_second": {"about": "At 25, 100, 250 and 400 °C, for crossing one copy of that saddle from the site that its barrier counts from, by transition-state theory with no tunnelling or recrossing. Every method takes r²SCAN+rVV10's prefactors, which treat the adatom alone, on a held slab, as a quantum harmonic oscillator. The prefactors haven't been checked against measurements, and an error of 0.1 eV in a barrier changes a rate 49-fold at 25 °C and 5.6-fold at 400 °C.", "hopping on the terrace": {"prefactor": "8.2e11, 8.2e11, 8.2e11, 8.2e11 (from vibrations of 0.8, 2.7 and 4.6 THz at the site, and 2.5 and 4.7 THz across the saddle)", "r²SCAN+rVV10": "2.4e0, 5.1e2, 2.2e5, 6.4e6", "PBEsol": "5.5e0, 9.7e2, 3.5e5, 9.2e6", "RPBE": "1.4e2, 1.3e4, 2.3e6, 3.9e7", "fastest_over_slowest": "60, 26, 10, 6.1"}, "hopping along the step's foot": {"prefactor": "1.8e12, 1.8e12, 1.8e12, 1.8e12 (from vibrations of 1.9, 2.4 and 4.0 THz at the site, and 2.5 and 4.1 THz across the saddle)", "r²SCAN+rVV10": "6.2e3, 3.1e5, 2.7e7, 3.2e8", "PBEsol": "1.4e4, 5.8e5, 4.2e7, 4.5e8", "RPBE": "3.7e5, 8.1e6, 2.7e8, 1.9e9", "fastest_over_slowest": "60, 26, 10, 6.1"}, "descending by a hop": {"prefactor": "7.0e11, 7.0e11, 7.1e11, 7.1e11 (from vibrations of 0.7, 2.6 and 4.5 THz at the site, and 2.5 and 4.9 THz across the saddle)", "r²SCAN+rVV10": "1.3e1, 1.8e3, 5.3e5, 1.2e7", "PBEsol": "2.4e0, 4.9e2, 2.1e5, 5.9e6", "RPBE": "2.9e3, 1.4e5, 1.2e7, 1.4e8", "fastest_over_slowest": "1.2e3, 2.9e2, 57, 23"}}, "sites_and_saddles_in_r²SCAN+rVV10": {"terrace site": {"nearest_neighbours_A": "1 W at 2.50, 1 W at 2.52, 1 W at 2.79", "distance_beyond_the_edge's_row_A": -3.66, "height_over_the_edge's_row_A": 2.01, "most_displaced_atom_of_the_slab": "W, by 0.09 Å", "adatom's_Bader_charge_e": -0.81, "adatom's_Hirshfeld_moment_muB": 0.0, "change_in_the_work_function_eV": -0.2, "atoms_around_the_adatom_A": "Pt 0.00 0.00 0.00; W -1.07 -1.55 -1.64; W 0.80 1.07 -2.14; W 1.73 -1.49 -1.61; W -1.97 1.01 -2.10; W -0.15 -0.68 -4.01; W -0.12 -3.99 -1.28"}, "saddle on the terrace": {"energy_over_the_terrace_site_eV": 0.682, "nearest_neighbours_A": "1 W at 2.46, 1 W at 2.47", "distance_beyond_the_edge's_row_A": -3.76, "height_over_the_edge's_row_A": 2.1, "most_displaced_atom_of_the_slab": "W, by 0.09 Å", "adatom's_Bader_charge_e": -0.77, "adatom's_Hirshfeld_moment_muB": 0.0, "change_in_the_work_function_eV": -0.16, "adatom's_rough_share_of_the_motion_along_the_path": 0.96, "atoms_around_the_adatom_A": "Pt 0.00 0.00 0.00; W -0.52 0.95 -2.21; W 0.50 -1.69 -1.72; W 2.26 0.89 -2.19; W -2.28 -1.60 -1.72; W 3.22 -1.62 -1.74; W -3.23 0.89 -2.21"}, "site at the brink": {"energy_over_the_terrace_site_eV": 0.143, "nearest_neighbours_A": "2 W at 2.53, 1 W at 2.85, 1 W at 2.93", "distance_beyond_the_edge's_row_A": -1.13, "height_over_the_edge's_row_A": 1.97, "most_displaced_atom_of_the_slab": "W, by 0.10 Å", "adatom's_Bader_charge_e": -0.82, "adatom's_Hirshfeld_moment_muB": 0.0, "change_in_the_work_function_eV": -0.12, "atoms_around_the_adatom_A": "Pt 0.00 0.00 0.00; W 0.92 1.06 -2.10; W -1.02 -1.54 -1.74; W 1.80 -1.43 -1.68; W -1.84 0.98 -2.06; W -0.11 -0.73 -3.98"}, "saddle of the descent by a hop": {"energy_over_the_terrace_site_eV": 0.778, "nearest_neighbours_A": "1 W at 2.45, 1 W at 2.48", "distance_beyond_the_edge's_row_A": 0.9, "height_over_the_edge's_row_A": 1.89, "most_displaced_atom_of_the_slab": "W, by 0.09 Å", "adatom's_Bader_charge_e": -0.74, "adatom's_Hirshfeld_moment_muB": 0.01, "cell's_moment_muB": 0.26, "change_in_the_work_function_eV": -0.02, "adatom's_rough_share_of_the_motion_along_the_path": 0.99, "atoms_around_the_adatom_A": "Pt 0.00 0.00 0.00; W 1.39 0.50 -1.95; W -1.43 0.51 -1.96; W 0.41 2.99 -2.44; W 0.36 -1.27 -3.76; W -0.53 1.28 -4.29; W -2.33 3.00 -2.44"}, "site at the step's foot": {"energy_over_the_terrace_site_eV": -0.288, "nearest_neighbours_A": "1 W at 2.53, 1 W at 2.63, 1 W at 2.69, 1 W at 2.83", "distance_beyond_the_edge's_row_A": 2.56, "height_over_the_edge's_row_A": -0.11, "most_displaced_atom_of_the_slab": "W, by 0.11 Å", "adatom's_Bader_charge_e": -0.94, "adatom's_Hirshfeld_moment_muB": 0.01, "change_in_the_work_function_eV": 0.02, "atoms_around_the_adatom_A": "Pt 0.00 0.00 0.00; W 1.05 0.75 -2.17; W -0.85 -1.85 -1.66; W -0.80 2.54 -0.34; W -1.78 0.72 -2.08; W 1.91 -1.79 -1.69; W 1.97 2.49 -0.37; W 0.05 -0.95 -4.07"}, "saddle along the step's foot": {"energy_over_the_terrace_site_eV": 0.212, "nearest_neighbours_A": "1 W at 2.56, 1 W at 2.60, 1 W at 2.61", "distance_beyond_the_edge's_row_A": 2.6, "height_over_the_edge's_row_A": 0.07, "most_displaced_atom_of_the_slab": "W, by 0.09 Å", "adatom's_Bader_charge_e": -0.82, "adatom's_Hirshfeld_moment_muB": 0.0, "change_in_the_work_function_eV": 0.01, "adatom's_rough_share_of_the_motion_along_the_path": 0.96, "atoms_around_the_adatom_A": "Pt 0.00 0.00 0.00; W -0.63 0.75 -2.36; W 0.35 -1.79 -1.85; W 0.44 2.51 -0.55; W 2.17 0.73 -2.30; W -2.32 2.51 -0.55; W -2.39 -1.79 -1.89; W 3.09 -1.79 -1.91; W 3.15 2.55 -0.55; W -3.34 0.73 -2.29"}}, "clean_surface": {"work_function_eV": {"r²SCAN+rVV10": 4.75, "PBEsol": 4.71, "RPBE": 4.47}, "largest_Hirshfeld_moment_of_an_atom_muB": {"r²SCAN+rVV10": 0.26, "PBEsol": 0.0, "RPBE": 0.0}}, "free_atom": {"moment_muB": {"r²SCAN+rVV10": 2.0, "PBEsol": 2.0, "RPBE": 2.0}, "has_fractional_occupations_in": ["PBEsol"]}, "notes_on_the_results": {"doubts": ["The separate search in RPBE gave a lower barrier for descending by a hop. Its saddle isn't quite r²SCAN+rVV10's, so the difference may be a missed path's, and not the functional's.", "The clean slab is magnetic in r²SCAN+rVV10 (up to 0.26 μB on an atom), but not in PBEsol and RPBE. That magnetism may be an error of the functional, which its values then carry."]}, "run_times": ["r²SCAN+rVV10 relaxation of a bulk metal in the DFT code (1 atoms): 9 s on 8 vCPUs (AMD EPYC).", "r²SCAN+rVV10 relaxation of a clean slab (80 atoms): 2,432 s on 16 vCPUs (AMD EPYC).", "search for sites and paths on the learned potential PET-MAD-S v1.6.0 (81 atoms): 306 s on 8 vCPUs (AMD EPYC).", "r²SCAN+rVV10 single points that steer the search in the DFT code, 8 runs (81 atoms): 199 to 7,141 s each on 16 vCPUs (AMD EPYC, AMD EPYC 9755, Intel Xeon, Intel Xeon 6975P-C, Intel Xeon Platinum 8259CL).", "search for sites and paths on the learned potential PET-OMAD-S v1.0.0, corrected to the DFT points so far, 9 runs (81 atoms): 95 to 980 s each on 8 vCPUs (AMD EPYC, Intel Xeon).", "r²SCAN+rVV10 points that settle a minimum, and its search for lower states, in the DFT code, 3 runs (81 atoms): 3,368 to 5,076 s each on 16 vCPUs (AMD EPYC, Intel Xeon).", "r²SCAN+rVV10 points that settle a saddle, and its search for lower states, in the DFT code, 5 runs (81 atoms): 4,200 to 12,541 s each on 16 vCPUs (AMD EPYC, Intel Xeon).", "r²SCAN+rVV10 single point of a clean slab, with the search for lower states, in the DFT code (80 atoms): 8,766 s on 16 vCPUs (Intel Xeon).", "r²SCAN+rVV10 states of a free atom in the DFT code (1 atoms): 323 s on 8 vCPUs (AMD EPYC).", "r²SCAN+rVV10 single points for the adatom's vibrations in the DFT code, 6 runs (81 atoms): 1,336 to 2,376 s each on 16 vCPUs (AMD EPYC, Intel Xeon).", "PBEsol relaxation of a bulk metal in the DFT code (1 atoms): 8 s on 8 vCPUs (AMD EPYC).", "PBEsol relaxation of a clean slab, 2 runs (80 atoms): 50 to 360 s each on 16 vCPUs (AMD EPYC).", "PBEsol single point of a clean slab, with the search for lower states, in the DFT code (80 atoms): 309 s on 16 vCPUs (AMD EPYC).", "PBEsol states of a free atom in the DFT code (1 atoms): 16 s on 8 vCPUs (AMD EPYC).", "PBEsol points that settle a minimum, and its search for lower states, in the DFT code, 3 runs (81 atoms): 368 to 935 s each on 16 vCPUs (AMD EPYC, Intel Xeon).", "PBEsol points that settle a saddle, and its search for lower states, in the DFT code, 3 runs (81 atoms): 424 to 1,012 s each on 16 vCPUs (AMD EPYC, Intel Xeon).", "RPBE relaxation of a bulk metal in the DFT code (1 atoms): 7 s on 8 vCPUs (AMD EPYC).", "RPBE relaxation of a clean slab, 2 runs (80 atoms): 54 to 325 s each on 16 vCPUs (AMD EPYC).", "RPBE single point of a clean slab, with the search for lower states, in the DFT code (80 atoms): 349 s on 16 vCPUs (AMD EPYC).", "RPBE states of a free atom in the DFT code (1 atoms): 24 s on 8 vCPUs (AMD EPYC).", "RPBE points that settle a minimum, and its search for lower states, in the DFT code, 3 runs (81 atoms): 510 to 1,871 s each on 16 vCPUs (AMD EPYC, Intel Xeon).", "RPBE points that settle a saddle, and its search for lower states, in the DFT code, 4 runs (81 atoms): 541 to 1,781 s each on 16 vCPUs (AMD EPYC, Intel Xeon).", "RPBE single points that steer the search in the DFT code, 2 runs (81 atoms): 83 to 334 s each on 16 vCPUs (AMD EPYC 9755).", "RPBE points that settle a saddle, and its search for lower states, in the DFT code (81 atoms): 66 s on one H100.", "RPBE points that settle a minimum, and its search for lower states, in the DFT code (81 atoms): 50 s on one H100."]}